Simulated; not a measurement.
{"material": "amorphous Si₅₁P₂₆Li₂₃ oxide", "family": "silicate glasses and oxynitrides", "design": {"base": "Si", "second": "Li", "second_percent": 23, "third": "P", "third_percent": 26, "fourth": null, "fourth_percent": 0, "nitrogen": 0}, "nominal_atomic_percent": {"Li": 8.26, "O": 64.09, "P": 9.34, "Si": 18.31}, "method": "One cell of this glass, which learned potentials quenched from the melt and DFT then relaxed. One cell's values scatter about the glass's. Springs kept the hot anions from pairing. So fast a quench leaves more disorder than a real glass has, and the composition may really crystallise or unmix. VASP then calculated the cells in r²SCAN+rVV10 at one k-point, without spin. A cell counts as relaxed if no force is over 0.15 eV/Å. A learned potential proposes how the ions follow a strain or a field, and directions in which it slides are pinned. That can leave one cell's modulus a fifth too high. The moduli are Voigt's averages, an upper bound. Neighbours are counted within 1.32 times the cation's usual distance to its three nearest anions, and their means are over the cations. The mean bond length averages each kind of bond's median. The formation energy is from the elements' crystals and molecules, whose runs had their own cutoff and k-meshes, with no correction. The electrons' responses are plain r²SCAN's. The spectrum is of independent electrons on a finer mesh, with the empty bands raised by HSE06's shift. Tauc's line is fitted where α is 30,000 to 200,000 per cm, and no gap is given where it ends well below the cells' lowest transitions. The index is at 633 nm, from ε∞ in a finite field, with that spectrum's dispersion.", "check_against_measurements": {"summary": "Against measurements on dense films and bulk glasses of oxides and oxynitrides, this method's mean error, and its root-mean-square error in a change, were: density 1% low and 5% (45 cases); Young's modulus 18% low and 21% (29 cases); index 1% high and 3% (34 cases); dielectric constant κ 3% low and 37% (76 cases); Tauc gap 13% low and 23% (31 cases, and 1 with no value). Over amorphous materials of all sorts, they were 1% high and 2% for 50 bond lengths, and 1% high and 13% for 53 coordination numbers. No formation energy or thermal conductivity was compared.", "properties": {"density": {"bar": "met", "least_change_taken_as_resolved": "12%"}, "Young's modulus": {"bar": "missed, with an error in a change of 21% (23% among films), against a bar of 11% and 64% for predicting no change", "least_change_taken_as_resolved": "26%"}, "refractive index": {"bar": "missed, with an error in a change of 4.1% among films, against a bar of 3.5% and 19% for predicting no change", "least_change_taken_as_resolved": "7%"}, "dielectric constant κ": {"bar": "missed, with an error in a change of 37% (45% among films), against a bar of 15% and 90% for predicting no change", "least_change_taken_as_resolved": "45%"}, "Tauc gap": {"bar": "missed, with an error in a change of 23%, against a bar of 9% and 39% for predicting no change", "least_change_taken_as_resolved": "26%"}, "mean bond length": {"bar": "missed, with an error in a change of 2.7% among films, against a bar of 2% and 22% for predicting no change", "least_change_taken_as_resolved": "4%"}, "mean coordination number": {"bar": "missed, with an error in a change of 13% (15% among films), against a bar of 10% and 69% for predicting no change", "least_change_taken_as_resolved": "17%"}}}, "atoms_in_the_cell": {"Li": 9, "O": 65, "P": 9, "Si": 19}, "density_g_per_cm3": 2.35, "youngs_modulus_gpa": 54.494, "mean_coordination": 3.946, "mean_bond_length_angstrom": 1.68, "formation_energy_ev_per_atom": -2.72, "static_dielectric_constant": 4.861, "refractive_index": 1.499, "tauc_gap_ev": 7.444, "bulk_modulus_gpa": 32.327, "shear_modulus_gpa": 22.351, "electronic_dielectric_constant": 2.223, "hse06_gap_between_levels_at_gamma_ev": 5.805, "failures": [], "structure_from_the_learned_potential": {"cubic_cell_side_angstrom": 11.007, "positions_angstrom": {"Li": [[2.873, 3.967, 5.831], [2.056, 1.28, 5.571], [1.895, 6.36, 5.379], [10.056, 2.176, 0.316], [0.259, 1.236, 7.452], [2.609, 0.157, 2.899], [4.964, 1.285, 4.559], [2.903, 10.868, 9.927], [5.436, 10.781, 10.913]], "O": [[8.541, 9.198, 7.215], [8.178, 2.557, 2.667], [6.481, 9.67, 2.321], [10.184, 10.625, 8.245], [10.925, 10.05, 3.094], [9.313, 4.558, 8.667], [2.154, 8.441, 5.669], [9.429, 10.622, 10.383], [7.164, 5.186, 4.633], [2.159, 7.452, 0.959], [6.674, 7.077, 2.821], [3.785, 2.309, 6.106], [8.676, 8.399, 9.521], [8.763, 3.587, 10.908], [10.688, 1.255, 1.835], [8.975, 6.72, 7.371], [5.637, 10.001, 6.816], [10.883, 1.615, 9.612], [4.512, 7.947, 5.012], [6.534, 9.085, 4.757], [3.371, 9.925, 3.965], [2.698, 7.472, 3.526], [1.036, 10.412, 10.082], [9.774, 0.954, 4.176], [5.879, 1.37, 7.564], [6.758, 0.472, 4.01], [10.012, 4.641, 6.092], [6.648, 4.585, 2.087], [1.572, 10.93, 6.772], [5.969, 3.743, 6.536], [0.088, 5.892, 1.393], [8.584, 9.703, 3.574], [8.929, 7.812, 5.134], [3.907, 0.611, 0.697], [9.23, 7.699, 1.062], [6.911, 4.188, 9.292], [5.728, 2.182, 1.434], [8.168, 5.998, 10.375], [3.902, 1.508, 3.048], [2.108, 5.013, 10.983], [1.279, 4.711, 4.936], [7.287, 10.636, 8.881], [6.756, 8.01, 0.302], [6.838, 7.487, 6.568], [10.571, 7.662, 3.325], [4.529, 7.928, 7.378], [2.752, 6.86, 8.703], [3.35, 3.017, 1.155], [1.263, 1.011, 3.806], [4.473, 3.314, 8.571], [3.399, 5.749, 6.559], [3.666, 5.558, 1.994], [4.691, 10.656, 9.272], [10.777, 9.377, 5.503], [4.781, 4.7, 10.794], [10.326, 3.446, 4.027], [5.921, 3.015, 3.982], [0.521, 6.981, 10.02], [4.539, 8.084, 1.685], [8.917, 5.695, 2.759], [0.482, 5.911, 7.703], [8.141, 2.778, 5.3], [0.557, 2.652, 6.162], [5.039, 5.876, 8.518], [0.833, 8.498, 7.785]], "P": [[3.203, 8.584, 4.533], [4.186, 1.757, 1.614], [10.98, 0.602, 3.144], [8.319, 4.537, 9.888], [10.775, 0.111, 9.712], [7.095, 10.063, 3.751], [8.347, 7.874, 6.522], [3.924, 6.579, 7.69], [0.133, 3.814, 5.315]], "Si": [[6.637, 3.017, 2.503], [3.476, 4.561, 0.718], [6.807, 3.699, 5.188], [1.03, 9.501, 6.494], [7.356, 5.656, 3.092], [1.14, 7.145, 8.541], [8.251, 7.588, 10.8], [9.962, 5.455, 7.469], [8.755, 9.921, 8.858], [5.811, 10.866, 8.183], [10.014, 8.998, 4.117], [3.3, 7.138, 2.035], [9.059, 2.381, 4.021], [4.935, 2.591, 7.157], [1.193, 6.322, 0.317], [5.626, 8.552, 6.134], [5.301, 4.474, 9.296], [6.141, 8.171, 1.785], [9.963, 6.756, 2.162]]}}, "structure_relaxed_by_dft": {"cubic_cell_side_angstrom": 11.06, "positions_angstrom": {"Li": [[2.884, 3.984, 5.888], [2.057, 1.284, 5.583], [1.954, 6.385, 5.331], [10.087, 2.181, 0.317], [0.232, 1.217, 7.45], [2.626, 0.174, 2.906], [5.02, 1.297, 4.569], [2.905, 10.929, 9.964], [5.441, 10.904, 10.945]], "O": [[8.583, 9.206, 7.255], [8.22, 2.58, 2.687], [6.535, 9.696, 2.355], [10.215, 10.655, 8.281], [10.959, 10.101, 3.14], [9.333, 4.598, 8.724], [2.166, 8.487, 5.682], [9.466, 10.63, 10.418], [7.215, 5.202, 4.655], [2.186, 7.498, 0.982], [6.711, 7.111, 2.86], [3.82, 2.323, 6.151], [8.694, 8.412, 9.565], [8.782, 3.59, 10.947], [10.715, 1.22, 1.836], [9.006, 6.73, 7.368], [5.647, 10.044, 6.856], [10.888, 1.591, 9.666], [4.533, 8.026, 5.03], [6.575, 9.148, 4.796], [3.358, 9.968, 3.964], [2.733, 7.5, 3.557], [1.016, 10.458, 10.108], [9.824, 0.972, 4.184], [5.935, 1.37, 7.586], [6.794, 0.469, 4.018], [10.069, 4.631, 6.154], [6.684, 4.613, 2.108], [1.57, 10.966, 6.789], [6.018, 3.752, 6.568], [0.093, 5.955, 1.401], [8.623, 9.765, 3.623], [8.953, 7.859, 5.153], [3.931, 0.667, 0.692], [9.276, 7.755, 1.072], [6.94, 4.277, 9.35], [5.76, 2.208, 1.459], [8.253, 6.019, 10.469], [3.933, 1.516, 3.057], [2.123, 5.056, 11.058], [1.273, 4.726, 4.985], [7.32, 10.656, 8.905], [6.794, 8.018, 0.328], [6.869, 7.526, 6.583], [10.606, 7.707, 3.346], [4.559, 7.947, 7.395], [2.765, 6.887, 8.707], [3.395, 3.062, 1.194], [1.252, 1.013, 3.795], [4.538, 3.315, 8.617], [3.422, 5.784, 6.564], [3.703, 5.601, 2.006], [4.716, 10.742, 9.301], [10.819, 9.397, 5.543], [4.787, 4.737, 10.834], [10.372, 3.473, 4.066], [5.963, 3.033, 4.005], [0.563, 7.038, 10.076], [4.577, 8.126, 1.72], [8.959, 5.737, 2.755], [0.457, 5.934, 7.78], [8.183, 2.788, 5.322], [0.555, 2.645, 6.17], [5.035, 5.893, 8.54], [0.841, 8.52, 7.805]], "P": [[3.215, 8.635, 4.552], [4.218, 1.793, 1.63], [11.017, 0.595, 3.154], [8.354, 4.568, 9.95], [10.801, 0.086, 9.748], [7.134, 10.112, 3.78], [8.381, 7.896, 6.544], [3.941, 6.606, 7.703], [0.129, 3.826, 5.353]], "Si": [[6.677, 3.043, 2.523], [3.499, 4.601, 0.73], [6.851, 3.715, 5.215], [1.033, 9.527, 6.515], [7.401, 5.686, 3.113], [1.149, 7.175, 8.58], [8.292, 7.616, 10.867], [9.997, 5.47, 7.517], [8.787, 9.934, 8.894], [5.847, 10.921, 8.21], [10.047, 9.037, 4.153], [3.332, 7.181, 2.055], [9.108, 2.402, 4.041], [4.986, 2.598, 7.194], [1.212, 6.374, 0.331], [5.653, 8.599, 6.16], [5.324, 4.508, 9.34], [6.183, 8.2, 1.813], [10.009, 6.806, 2.17]]}}, "run_times": ["melt and quench on the learned potential PET-MAD-S 1.6 (with VASP's single points, to correct its pressure), 6 runs (101 to 104 atoms): 7,236 to 11,469 s each on 4 vCPUs (AMD EPYC).", "r²SCAN+rVV10 relaxation in VASP, 6 runs (101 to 104 atoms): 268 to 1,427 s each on 16 vCPUs (AMD EPYC, Intel Xeon).", "r²SCAN response to a field in VASP, 4 runs (101 to 102 atoms): 631 to 1,847 s each on 16 vCPUs (AMD EPYC, Intel Xeon).", "r²SCAN response to a field in VASP (again, by damped steps, as the Born charges had missed their sum rule), 3 runs (101 to 102 atoms): 1,430 to 2,317 s each on 16 vCPUs (AMD EPYC, Intel Xeon).", "r²SCAN+rVV10 force constants in VASP, 4 runs (101 to 102 atoms): 452 to 843 s each on 16 vCPUs (AMD EPYC, Intel Xeon).", "r²SCAN+rVV10 elastic constants in VASP, 6 runs (101 to 104 atoms): 625 to 1,243 s each on 16 vCPUs (AMD EPYC, Intel Xeon).", "HSE06 levels in VASP, 4 runs (101 to 102 atoms): 145 to 185 s each on 16 vCPUs (AMD EPYC).", "r²SCAN optical spectrum in VASP, 4 runs (101 to 102 atoms): 459 to 785 s each on 16 vCPUs (AMD EPYC, Intel Xeon)."]}